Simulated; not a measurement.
{"formula": "MgZn7O8", "space_group": "P3m1", "property": "self-trapping of a carrier as a small polaron", "of": {"carrier": "electron"}, "method": {"name": "r²SCAN supercell at one k-point, searched from several distortions in PBEsol, with the carrier's self-interaction avoided by taking its energy from an orbital of the distorted, neutral cell and its forces from a run with a twentieth of it", "program": "VASP 6.6.1, with our DFT code for the permittivities", "known_error": "In 34 cases in oxides and halides, of which only three were free holes, it agreed with measurement on whether a carrier traps itself."}, "notes": ["A starting distortion around a single atom was calculated for Zn, and for no other element.", "Only a few of the crystal's bonds and sites were distorted, so a trap elsewhere isn't ruled out.", "The remaining notes are on the crystal's structure and ground state.", "The gap of an oxide of Zn, Cd, In or tetravalent Sn in r²SCAN is often half the real one."], "values": {"trapping_energy_eV": 0.0}, "structure": {"cell": {"a": 6.478, "c": 5.199}, "sites": [["Mg", "1a", 0, 0, 0], ["Zn", "1b", "1/3", "2/3", 0.4987], ["Zn", "3d", 0.5007, 0.4993, 0.998], ["Zn", "3d", 0.8332, 0.1668, 0.5005], ["O", "1a", 0, 0, 0.3792], ["O", "1b", "1/3", "2/3", 0.8799], ["O", "3d", 0.5001, 0.4999, 0.3796], ["O", "3d", 0.8342, 0.1658, 0.8809]], "relaxed_in": "r²SCAN", "starting_structure": "a calculated one from the Materials Project"}, "ground_state": {"method": "r²SCAN", "program": "our DFT code", "energy_above_hull_meV_per_atom": 12, "magnetic_order": "none"}, "notes_on_the_results": {"notes": ["The supercell has 96 atoms, and its images lie 10.4 Å apart. In that cell, at one mean-value k-point, away from Γ, VASP relaxed four starting distortions with PBEsol, in which none bound the electron, and then the likeliest of them with r²SCAN. In r²SCAN, at that k-point, the undistorted cell's lowest empty orbital is 53% on O and 44% on Zn, counting only what lies within spheres about the atoms, which would miss much of it if it is s-like.", "No self-trapped electron was found. From the likeliest starting structure it spread too far to count as localised in both functionals, even when the forces that it exerts on the atoms were artificially increased. So the trapping energy is given as 0. A large polaron, wider than the cell, isn't ruled out."]}, "run_times": {"this_property": ["Our DFT code, r²SCAN single point (16 atoms, 60 k-points): 10 s on 4 vCPUs (Intel Xeon 6975P-C).", "Our DFT code, r²SCAN DFPT Γ-point phonons, permittivity and Born charges with their ground state (16 atoms, 150 k-points, further k-points of its own for the field's response): 1.8 min on 16 vCPUs (Intel Xeon)."]}}